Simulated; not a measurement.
{"series": "On surfaces of HfF₄, SiCl₃(CH₃) hands one Cl to a metal atom, and leaves with one of the surface's halogen atoms", "what_changes": "the face or the site", "about": "These values are gathered from the members' own records, and the series may have further members that aren't given here. A pair of members is compared in the methods that have both. The methods disagree on it if two put it in opposite orders, each by more than any stated margin, and it's otherwise too close to tell if one is within that margin. Signs are counted likewise. A percentage is null where the mean size is within the margin. Agreement between methods doesn't show that they're right.", "quantities": [{"quantity": "the barrier from the lowest earlier minimum on the surface to the saddle, in eV", "methods_and_checks": ["A model of a step in thermal atomic layer etching. Materials and reagents are varied systematically, so this pair needn't be a known or workable etch. A star marks what is bound to the surface. Each gas is the one written molecule, though some would condense or form dimers, as those of Al and Ga do strongly. Plane-wave PAW DFT on slabs in the DFT code, with no zero-point terms. A learned potential proposed the structures, r²SCAN+rVV10 converged them, and any other method is a single point on those. This sort missed our check against the temperatures at which chlorosilanes begin to exchange Cl for F on fluoride powders, which tests only an order. Over 14 cases, the path's highest point over the free reagent in r²SCAN+rVV10 put 16 of 22 like pairs (73%) in the measured order, where the mark was 75% and chance gives 50%. No other reagent or sort of surface was tested. Si(CH₃)₄, which doesn't react, lay above SiCl₄ on 5 of the 5 fluorides that have both values, where the mark was 5 of 6. No single step's measured barrier was found. RPBE has no dispersion term, so can put a state that dispersion binds, as it does a large adsorbed molecule, far too high. The methods' agreement is therefore also counted without it. A search with twice the effort and another seed led DFT to a highest saddle or a product over 0.1 eV lower in 8 of 28 repeated cases (by up to 1.19 eV), and to another sort of outcome in 3. On bare oxides alone, it found a lower one in 4 of 7. "], "members": [{"member": "HfF₄(100)", "note": "F* + SiCl₃(CH₃) → Cl* + SiFCl₂(CH₃). Si goes to a terminal F of the same Hf atom.", "r²SCAN+rVV10": 0.86, "HSE06-D3(BJ)": 0.85, "rev-vdW-DF2": 0.8, "RPBE": 0.8, "ωB97M-V": 0.87}, {"member": "amorphous HfF₄", "note": "F* + SiCl₃(CH₃) → Cl* + SiFCl₂(CH₃). Si goes to a terminal F of the same Hf atom. Its own record lists a doubt.", "r²SCAN+rVV10": 0.61, "HSE06-D3(BJ)": 0.61, "rev-vdW-DF2": 0.58, "RPBE": 0.76, "ωB97M-V": 0.62}], "agreement": {"margin": 0.03, "all methods but RPBE": {"on_each_member's_sign": {"agree": 2, "disagree": 0}, "on_each_pair's_order": {"agree": 1, "disagree": 0}}, "all methods": {"on_each_member's_sign": {"agree": 2, "disagree": 0}, "on_each_pair's_order": {"agree": 1, "disagree": 0}}, "HSE06-D3(BJ) against r²SCAN+rVV10": {"on_each_member's_sign": {"agree": 2, "disagree": 0}, "on_each_pair's_order": {"agree": 1, "disagree": 0}, "mean_difference": -0.005, "mean_absolute_difference_as_percent_of_the_mean_size": 0.7, "mean_absolute_difference_in_changes_between_members_as_percent_of_their_mean_size": 4.0}, "rev-vdW-DF2 against r²SCAN+rVV10": {"on_each_member's_sign": {"agree": 2, "disagree": 0}, "on_each_pair's_order": {"agree": 1, "disagree": 0}, "mean_difference": -0.045, "mean_absolute_difference_as_percent_of_the_mean_size": 6.1, "mean_absolute_difference_in_changes_between_members_as_percent_of_their_mean_size": 12.0}, "ωB97M-V against r²SCAN+rVV10": {"on_each_member's_sign": {"agree": 2, "disagree": 0}, "on_each_pair's_order": {"agree": 1, "disagree": 0}, "mean_difference": 0.01, "mean_absolute_difference_as_percent_of_the_mean_size": 1.4, "mean_absolute_difference_in_changes_between_members_as_percent_of_their_mean_size": 0.0}, "RPBE against r²SCAN+rVV10": {"on_each_member's_sign": {"agree": 2, "disagree": 0}, "on_each_pair's_order": {"agree": 1, "disagree": 0}, "mean_difference": 0.045, "mean_absolute_difference_as_percent_of_the_mean_size": 14.3, "mean_absolute_difference_in_changes_between_members_as_percent_of_their_mean_size": 84.0}}}, {"quantity": "the largest rise on the whole way from the reactants to the products, any desorption included, in eV", "methods_and_checks": ["A model of a step in thermal atomic layer etching. Materials and reagents are varied systematically, so this pair needn't be a known or workable etch. A star marks what is bound to the surface. Each gas is the one written molecule, though some would condense or form dimers, as those of Al and Ga do strongly. Plane-wave PAW DFT on slabs in the DFT code, with no zero-point terms. A learned potential proposed the structures, r²SCAN+rVV10 converged them, and any other method is a single point on those. This sort missed our check against the temperatures at which chlorosilanes begin to exchange Cl for F on fluoride powders, which tests only an order. Over 14 cases, the path's highest point over the free reagent in r²SCAN+rVV10 put 16 of 22 like pairs (73%) in the measured order, where the mark was 75% and chance gives 50%. No other reagent or sort of surface was tested. Si(CH₃)₄, which doesn't react, lay above SiCl₄ on 5 of the 5 fluorides that have both values, where the mark was 5 of 6. No single step's measured barrier was found. RPBE has no dispersion term, so can put a state that dispersion binds, as it does a large adsorbed molecule, far too high. The methods' agreement is therefore also counted without it. A search with twice the effort and another seed led DFT to a highest saddle or a product over 0.1 eV lower in 8 of 28 repeated cases (by up to 1.19 eV), and to another sort of outcome in 3. On bare oxides alone, it found a lower one in 4 of 7. "], "members": [{"member": "HfF₄(100)", "note": "F* + SiCl₃(CH₃) → Cl* + SiFCl₂(CH₃). Si goes to a terminal F of the same Hf atom. In r²SCAN+rVV10 it is the leaving molecule's desorption (with any later settling of the surface), after the exchange, from the most strongly bound state that a separate search found, into which no path was calculated. Along the path alone it's 0.86 eV.", "r²SCAN+rVV10": 0.97, "HSE06-D3(BJ)": 0.89, "rev-vdW-DF2": 0.8, "RPBE": 1.32, "ωB97M-V": 0.98}, {"member": "amorphous HfF₄", "note": "F* + SiCl₃(CH₃) → Cl* + SiFCl₂(CH₃). Si goes to a terminal F of the same Hf atom. Its own record lists a doubt.", "r²SCAN+rVV10": 0.61, "HSE06-D3(BJ)": 0.61, "rev-vdW-DF2": 0.58, "RPBE": 1.07, "ωB97M-V": 0.62}], "agreement": {"margin": 0.03, "all methods but RPBE": {"on_each_member's_sign": {"agree": 2, "disagree": 0}, "on_each_pair's_order": {"agree": 1, "disagree": 0}}, "all methods": {"on_each_member's_sign": {"agree": 2, "disagree": 0}, "on_each_pair's_order": {"agree": 1, "disagree": 0}}, "HSE06-D3(BJ) against r²SCAN+rVV10": {"on_each_member's_sign": {"agree": 2, "disagree": 0}, "on_each_pair's_order": {"agree": 1, "disagree": 0}, "mean_difference": -0.04, "mean_absolute_difference_as_percent_of_the_mean_size": 5.1, "mean_absolute_difference_in_changes_between_members_as_percent_of_their_mean_size": 22.2}, "rev-vdW-DF2 against r²SCAN+rVV10": {"on_each_member's_sign": {"agree": 2, "disagree": 0}, "on_each_pair's_order": {"agree": 1, "disagree": 0}, "mean_difference": -0.1, "mean_absolute_difference_as_percent_of_the_mean_size": 12.7, "mean_absolute_difference_in_changes_between_members_as_percent_of_their_mean_size": 38.9}, "ωB97M-V against r²SCAN+rVV10": {"on_each_member's_sign": {"agree": 2, "disagree": 0}, "on_each_pair's_order": {"agree": 1, "disagree": 0}, "mean_difference": 0.01, "mean_absolute_difference_as_percent_of_the_mean_size": 1.3, "mean_absolute_difference_in_changes_between_members_as_percent_of_their_mean_size": 0.0}, "RPBE against r²SCAN+rVV10": {"on_each_member's_sign": {"agree": 2, "disagree": 0}, "on_each_pair's_order": {"agree": 1, "disagree": 0}, "mean_difference": 0.405, "mean_absolute_difference_as_percent_of_the_mean_size": 51.3, "mean_absolute_difference_in_changes_between_members_as_percent_of_their_mean_size": 30.6}}}, {"quantity": "the saddle's energy from the gas, in eV", "methods_and_checks": ["A model of a step in thermal atomic layer etching. Materials and reagents are varied systematically, so this pair needn't be a known or workable etch. A star marks what is bound to the surface. Each gas is the one written molecule, though some would condense or form dimers, as those of Al and Ga do strongly. Plane-wave PAW DFT on slabs in the DFT code, with no zero-point terms. A learned potential proposed the structures, r²SCAN+rVV10 converged them, and any other method is a single point on those. This sort missed our check against the temperatures at which chlorosilanes begin to exchange Cl for F on fluoride powders, which tests only an order. Over 14 cases, the path's highest point over the free reagent in r²SCAN+rVV10 put 16 of 22 like pairs (73%) in the measured order, where the mark was 75% and chance gives 50%. No other reagent or sort of surface was tested. Si(CH₃)₄, which doesn't react, lay above SiCl₄ on 5 of the 5 fluorides that have both values, where the mark was 5 of 6. No single step's measured barrier was found. RPBE has no dispersion term, so can put a state that dispersion binds, as it does a large adsorbed molecule, far too high. The methods' agreement is therefore also counted without it. A search with twice the effort and another seed led DFT to a highest saddle or a product over 0.1 eV lower in 8 of 28 repeated cases (by up to 1.19 eV), and to another sort of outcome in 3. On bare oxides alone, it found a lower one in 4 of 7. "], "members": [{"member": "HfF₄(100)", "note": "F* + SiCl₃(CH₃) → Cl* + SiFCl₂(CH₃). Si goes to a terminal F of the same Hf atom.", "r²SCAN+rVV10": 0.09, "HSE06-D3(BJ)": 0.13, "rev-vdW-DF2": 0.26, "RPBE": 1.32, "ωB97M-V": 0.08}, {"member": "amorphous HfF₄", "note": "F* + SiCl₃(CH₃) → Cl* + SiFCl₂(CH₃). Si goes to a terminal F of the same Hf atom. Its own record lists a doubt.", "r²SCAN+rVV10": -0.04, "HSE06-D3(BJ)": -0.02, "rev-vdW-DF2": 0.12, "RPBE": 1.07, "ωB97M-V": -0.01}], "agreement": {"margin": 0.03, "all methods but RPBE": {"on_each_member's_sign": {"agree": 1, "disagree": 1}, "on_each_pair's_order": {"agree": 1, "disagree": 0}}, "all methods": {"on_each_member's_sign": {"agree": 1, "disagree": 1}, "on_each_pair's_order": {"agree": 1, "disagree": 0}}, "HSE06-D3(BJ) against r²SCAN+rVV10": {"on_each_member's_sign": {"agree": 1, "disagree": 0, "too_close_to_tell": 1}, "on_each_pair's_order": {"agree": 1, "disagree": 0}, "mean_difference": 0.03, "mean_absolute_difference_as_percent_of_the_mean_size": 46.2, "mean_absolute_difference_in_changes_between_members_as_percent_of_their_mean_size": 15.4}, "rev-vdW-DF2 against r²SCAN+rVV10": {"on_each_member's_sign": {"agree": 1, "disagree": 1}, "on_each_pair's_order": {"agree": 1, "disagree": 0}, "mean_difference": 0.165, "mean_absolute_difference_as_percent_of_the_mean_size": 253.8, "mean_absolute_difference_in_changes_between_members_as_percent_of_their_mean_size": 7.7}, "ωB97M-V against r²SCAN+rVV10": {"on_each_member's_sign": {"agree": 1, "disagree": 0, "too_close_to_tell": 1}, "on_each_pair's_order": {"agree": 1, "disagree": 0}, "mean_difference": 0.01, "mean_absolute_difference_as_percent_of_the_mean_size": 30.8, "mean_absolute_difference_in_changes_between_members_as_percent_of_their_mean_size": 30.8}, "RPBE against r²SCAN+rVV10": {"on_each_member's_sign": {"agree": 1, "disagree": 1}, "on_each_pair's_order": {"agree": 1, "disagree": 0}, "mean_difference": 1.17, "mean_absolute_difference_as_percent_of_the_mean_size": 1800.0, "mean_absolute_difference_in_changes_between_members_as_percent_of_their_mean_size": 92.3}}}, {"quantity": "the adsorption energy, in eV", "methods_and_checks": ["A model of a step in thermal atomic layer etching. Materials and reagents are varied systematically, so this pair needn't be a known or workable etch. A star marks what is bound to the surface. Each gas is the one written molecule, though some would condense or form dimers, as those of Al and Ga do strongly. Plane-wave PAW DFT on slabs in the DFT code, with no zero-point terms. A learned potential proposed the structures, r²SCAN+rVV10 converged them, and any other method is a single point on those. This sort missed our check against the temperatures at which chlorosilanes begin to exchange Cl for F on fluoride powders, which tests only an order. Over 14 cases, the path's highest point over the free reagent in r²SCAN+rVV10 put 16 of 22 like pairs (73%) in the measured order, where the mark was 75% and chance gives 50%. No other reagent or sort of surface was tested. Si(CH₃)₄, which doesn't react, lay above SiCl₄ on 5 of the 5 fluorides that have both values, where the mark was 5 of 6. No single step's measured barrier was found. RPBE has no dispersion term, so can put a state that dispersion binds, as it does a large adsorbed molecule, far too high. The methods' agreement is therefore also counted without it. A search with twice the effort and another seed led DFT to a highest saddle or a product over 0.1 eV lower in 8 of 28 repeated cases (by up to 1.19 eV), and to another sort of outcome in 3. On bare oxides alone, it found a lower one in 4 of 7. "], "members": [{"member": "HfF₄(100)", "note": "F* + SiCl₃(CH₃) → Cl* + SiFCl₂(CH₃).", "r²SCAN+rVV10": -0.77, "HSE06-D3(BJ)": -0.72, "rev-vdW-DF2": -0.54, "RPBE": 0.52, "ωB97M-V": -0.79}, {"member": "amorphous HfF₄", "note": "F* + SiCl₃(CH₃) → Cl* + SiFCl₂(CH₃). Its own record lists a doubt.", "r²SCAN+rVV10": -0.65, "HSE06-D3(BJ)": -0.63, "rev-vdW-DF2": -0.47, "RPBE": 0.3, "ωB97M-V": -0.63}], "agreement": {"margin": 0.03, "all methods but RPBE": {"on_each_member's_sign": {"agree": 2, "disagree": 0}, "on_each_pair's_order": {"agree": 1, "disagree": 0}}, "all methods": {"on_each_member's_sign": {"agree": 0, "disagree": 2}, "on_each_pair's_order": {"agree": 0, "disagree": 1}}, "HSE06-D3(BJ) against r²SCAN+rVV10": {"on_each_member's_sign": {"agree": 2, "disagree": 0}, "on_each_pair's_order": {"agree": 1, "disagree": 0}, "mean_difference": 0.035, "mean_absolute_difference_as_percent_of_the_mean_size": 4.9, "mean_absolute_difference_in_changes_between_members_as_percent_of_their_mean_size": 25.0}, "rev-vdW-DF2 against r²SCAN+rVV10": {"on_each_member's_sign": {"agree": 2, "disagree": 0}, "on_each_pair's_order": {"agree": 1, "disagree": 0}, "mean_difference": 0.205, "mean_absolute_difference_as_percent_of_the_mean_size": 28.9, "mean_absolute_difference_in_changes_between_members_as_percent_of_their_mean_size": 41.7}, "ωB97M-V against r²SCAN+rVV10": {"on_each_member's_sign": {"agree": 2, "disagree": 0}, "on_each_pair's_order": {"agree": 1, "disagree": 0}, "mean_difference": 0.0, "mean_absolute_difference_as_percent_of_the_mean_size": 2.8, "mean_absolute_difference_in_changes_between_members_as_percent_of_their_mean_size": 33.3}, "RPBE against r²SCAN+rVV10": {"on_each_member's_sign": {"agree": 0, "disagree": 2}, "on_each_pair's_order": {"agree": 0, "disagree": 1}, "mean_difference": 1.12, "mean_absolute_difference_as_percent_of_the_mean_size": 157.7, "mean_absolute_difference_in_changes_between_members_as_percent_of_their_mean_size": 283.3}}}, {"quantity": "the reaction energy, in eV", "methods_and_checks": ["A model of a step in thermal atomic layer etching. Materials and reagents are varied systematically, so this pair needn't be a known or workable etch. A star marks what is bound to the surface. Each gas is the one written molecule, though some would condense or form dimers, as those of Al and Ga do strongly. Plane-wave PAW DFT on slabs in the DFT code, with no zero-point terms. A learned potential proposed the structures, r²SCAN+rVV10 converged them, and any other method is a single point on those. This sort missed our check against the temperatures at which chlorosilanes begin to exchange Cl for F on fluoride powders, which tests only an order. Over 14 cases, the path's highest point over the free reagent in r²SCAN+rVV10 put 16 of 22 like pairs (73%) in the measured order, where the mark was 75% and chance gives 50%. No other reagent or sort of surface was tested. Si(CH₃)₄, which doesn't react, lay above SiCl₄ on 5 of the 5 fluorides that have both values, where the mark was 5 of 6. No single step's measured barrier was found. RPBE has no dispersion term, so can put a state that dispersion binds, as it does a large adsorbed molecule, far too high. The methods' agreement is therefore also counted without it. A search with twice the effort and another seed led DFT to a highest saddle or a product over 0.1 eV lower in 8 of 28 repeated cases (by up to 1.19 eV), and to another sort of outcome in 3. On bare oxides alone, it found a lower one in 4 of 7. "], "members": [{"member": "HfF₄(100)", "note": "F* + SiCl₃(CH₃) → Cl* + SiFCl₂(CH₃).", "r²SCAN+rVV10": -0.28, "HSE06-D3(BJ)": -0.27, "rev-vdW-DF2": -0.22, "RPBE": -0.09, "ωB97M-V": -0.28}, {"member": "amorphous HfF₄", "note": "F* + SiCl₃(CH₃) → Cl* + SiFCl₂(CH₃). Its own record lists a doubt.", "r²SCAN+rVV10": -0.34, "HSE06-D3(BJ)": -0.32, "rev-vdW-DF2": -0.25, "RPBE": -0.12, "ωB97M-V": -0.33}], "agreement": {"margin": 0.03, "all methods but RPBE": {"on_each_member's_sign": {"agree": 2, "disagree": 0}, "on_each_pair's_order": {"agree": 0, "disagree": 0, "too_close_to_tell": 1}}, "all methods": {"on_each_member's_sign": {"agree": 2, "disagree": 0}, "on_each_pair's_order": {"agree": 0, "disagree": 0, "too_close_to_tell": 1}}, "HSE06-D3(BJ) against r²SCAN+rVV10": {"on_each_member's_sign": {"agree": 2, "disagree": 0}, "on_each_pair's_order": {"agree": 1, "disagree": 0}, "mean_difference": 0.015, "mean_absolute_difference_as_percent_of_the_mean_size": 4.8, "mean_absolute_difference_in_changes_between_members_as_percent_of_their_mean_size": 16.7}, "rev-vdW-DF2 against r²SCAN+rVV10": {"on_each_member's_sign": {"agree": 2, "disagree": 0}, "on_each_pair's_order": {"agree": 0, "disagree": 0, "too_close_to_tell": 1}, "mean_difference": 0.075, "mean_absolute_difference_as_percent_of_the_mean_size": 24.2, "mean_absolute_difference_in_changes_between_members_as_percent_of_their_mean_size": 50.0}, "ωB97M-V against r²SCAN+rVV10": {"on_each_member's_sign": {"agree": 2, "disagree": 0}, "on_each_pair's_order": {"agree": 1, "disagree": 0}, "mean_difference": 0.005, "mean_absolute_difference_as_percent_of_the_mean_size": 1.6, "mean_absolute_difference_in_changes_between_members_as_percent_of_their_mean_size": 16.7}, "RPBE against r²SCAN+rVV10": {"on_each_member's_sign": {"agree": 2, "disagree": 0}, "on_each_pair's_order": {"agree": 0, "disagree": 0, "too_close_to_tell": 1}, "mean_difference": 0.205, "mean_absolute_difference_as_percent_of_the_mean_size": 66.1, "mean_absolute_difference_in_changes_between_members_as_percent_of_their_mean_size": 50.0}}}]}